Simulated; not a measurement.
{"step": "iPr-dad* + O* → CH3CH(CH3)NCHCHNC(CH3)CH3* + OH*", "abbreviations": {"iPr-dad": "1,4-diisopropyl-1,4-diazabutadiene, C8H16N2"}, "face": "Ni(111)", "about": "Part of a network of reactions for the thermal atomic layer deposition of Ni on itself. The slab was cut from the crystal at rev-vdW-DF2's lattice (a = 3.497 Å), and is 6.1 Å thick, with its lowest 50% of atoms held. It's a magnet in rev-vdW-DF2, with up to 0.7 μB on an atom, and the learned potentials that proposed its structures take no spin. In rev-vdW-DF2's tests of this slab with Cl, CO and an adatom, a finer k-mesh than the energies' moved an energy of adsorption by up to 0.01 eV (0.8%), a wider cell (where the site was the same) by 0.007 eV (0.4%), and more held layers by 0.01 eV (0.6%), where the percentages are of those energies' mean size. r²SCAN+rVV10 makes the clean slab a stronger magnet than rev-vdW-DF2 does (0.81 μB an atom against 0.65), and can stand apart on it: counted from CH₄ and H₂, it puts a C atom 0.48 eV higher, against at most 0.13 on the pure metals without spin.", "method": "Plane-wave PAW DFT in our DFT code. rev-vdW-DF2 made the structures and vibrations, from starts that learned potentials proposed, and r²SCAN+rVV10, optB88-vdW and RPBE are single points on those structures. optB88-vdW is close kin to rev-vdW-DF2, so their agreement shows little, and RPBE has no dispersion, so it binds large fragments too weakly. A star marks what is adsorbed. Each fragment is alone in its cell on a clean face, where a film that grows is crowded and rough. Energies are electronic, with no zero-point energy unless they say so. The slab is Ni100, with its lowest 50 atoms held, in a cell of 1.32 nm² by 25 Å, with a dipole correction. Its k-mesh is 2×2 shifted for structures and 2×2 shifted for energies, which are extrapolated from a Gaussian smearing of 0.2 eV. Each energy had a search for lower electronic states. rev-vdW-DF2's also tested for a magnet, and the other methods have spin only where it found one. Wavenumbers are with the slab held still, so by the reduced mass the stretch of a bond to one of its atoms is too low, by up to about half where that atom is much the lighter. Reactants and products are each at their lowest found, and apart, from runs that aren't among those timed here. Atoms count as bonded within 1.22 times the sum of their covalent radii plus 0.1 Å, and hollows of different stacking aren't told apart.", "search": "The learned potential PET-MAD began 18 scans and 40 guesses with the bonds half made, and refined the lowest, which it also tried at 24 other places. Another learned potential climbed from 32 copies of the lowest tops. DFT tried 3 of the lowest paths, and a lower one may exist. Moves between sites and conformers are taken to be faster than the step. One calculator jumped between all these structures, which is the likely cause of any warning on its trajectory's energy.", "known_errors": ["Against 15 barriers of small molecules on Ru, Rh, Ir and NiAl, derived from measurements (three are those of functionals that match molecular beams, one of them RPBE), the mean absolute error was 0.41 eV (46% of the mean size) in rev-vdW-DF2, 0.50 (55%) in r²SCAN+rVV10, 0.35 (39%) in optB88-vdW and 0.16 (18%) in RPBE. On average rev-vdW-DF2 put the 7 from the gas 0.56 eV (77%) too low, the 5 splittings on the surface 0.29 eV (31%) too low and the 3 recombinations 0.28 eV (22%) too high. In rev-vdW-DF2, 29 differences between them of over 0.2 eV (0.87 on average) were 58% off, and 86% had the right sign. So rev-vdW-DF2 missed our pass mark (0.2 eV and 25%, with differences under 50% off and 85% right in sign). RPBE met it. Trends between faces are barely tested. No measured case had a halogen, a precursor or a large ligand, or was on Mo or a silicide.", "A random 162 steps were searched again on PET-MAD alone, about three times as hard and from another seed. In rev-vdW-DF2 its top was over 0.1 eV lower (about 14% of a typical barrier) in 24, and that much higher in 11. Only 10 of the lower ones were converged saddles that lead to the products, and those were at most 0.5 eV lower.", "As a test of the program alone, VASP made r²SCAN+rVV10 single points on the same structures for 1099 steps of smaller fragments without spin. Its barriers differed from our DFT code's by a mean 0.004 eV (0.6% of their mean size), and by at most 0.03."], "outcome": "The top is a saddle that was converged on DFT's forces, with a negative curvature along its mode. DFT relaxations from its two sides gave the structures before and after it. Those could stop at 0.05 eV/Å, so either may be a shelf and no true minimum.", "top_above_the_reactants_eV": {"rev-vdW-DF2": 1.03, "r²SCAN+rVV10": 1.01, "optB88-vdW": 1.06, "RPBE": 1.06, "range": "0.05 eV, 5% of their mean size (0.05 eV without RPBE)"}, "reaction_energy_eV": {"rev-vdW-DF2": 0.05, "r²SCAN+rVV10": -0.05, "optB88-vdW": 0.05, "RPBE": -0.01, "range": "0.10 eV, of values near zero (0.10 eV without RPBE)", "signs": "differ"}, "rates": {"about": "By transition-state theory, at kT/h over the highest in free energy of the top and the two sides, with no tunnelling, diffusion or count of equivalent paths. Where two fragments meet, a constant is per site, and is to be multiplied by both coverages. The adsorbate's atoms vibrate harmonically on a rigid slab, with imaginary modes and those under 50 cm⁻¹ raised to that, which understates the entropy of what is loosely bound.", "°C": [200, 300, 400], "forward": {"rev-vdW-DF2_zero_point_change_to_the_top_eV": -0.18, "rev-vdW-DF2_prefactor_over_the_top_at_300_°C_per_s": "1.2e+13", "log10_rate_constant_per_s": {"rev-vdW-DF2": [3.9, 5.6, 6.8], "r²SCAN+rVV10": [4.1, 5.7, 6.9], "optB88-vdW": [3.6, 5.3, 6.5], "RPBE": [3.6, 5.3, 6.5], "range": [0.5, 0.4, 0.4], "range_without_RPBE": [0.5, 0.4, 0.4]}}, "backward": {"rev-vdW-DF2_zero_point_change_to_the_top_eV": -0.12, "rev-vdW-DF2_prefactor_over_the_top_at_300_°C_per_s": "1.3e+12", "log10_rate_constant_per_s": {"rev-vdW-DF2": [3.0, 4.6, 5.7], "r²SCAN+rVV10": [2.1, 3.8, 5.1], "optB88-vdW": [2.7, 4.4, 5.5], "RPBE": [2.1, 3.8, 5.1], "range": [0.9, 0.8, 0.6], "range_without_RPBE": [0.9, 0.8, 0.6]}}}, "in_rev-vdW-DF2": {"apart": {"iPr-dad*": "N to 2 Ni (×2); C to 1 Ni (×2)", "O*": "O to 3 Ni", "CH3CH(CH3)NCHCHNC(CH3)CH3*": "N to 1 Ni; C to 1 Ni (×2); N to 2 Ni", "OH*": "O to 3 Ni"}, "along_the_path": {"before": {"eV_against_the_top_on_the_structures_mesh": -0.87, "parting_C5–H6_Å": 1.11, "forming_H6–O27_Å": 2.99, "bonded": "N to 1 Ni; C to 1 Ni; N to 2 Ni; O to 3 Ni"}, "top": {"eV_against_the_top_on_the_structures_mesh": 0.0, "parting_C5–H6_Å": 1.38, "forming_H6–O27_Å": 1.22, "bonded": "N to 1 Ni; C to 1 Ni (×2); N to 2 Ni; O to 3 Ni"}, "after": {"eV_against_the_top_on_the_structures_mesh": -0.82, "parting_C5–H6_Å": 3.19, "forming_H6–O27_Å": 0.97, "bonded": "N to 1 Ni; C to 1 Ni (×2); N to 2 Ni; O to 3 Ni"}}, "at_the_top": {"bonds_to_the_slab_Å": {"N11–Ni(s)": [1.93], "C12–Ni(s)": [2.04], "C14–Ni(s)": [2.03], "N16–Ni(s)": [1.93, 1.95], "O27–Ni(s)": [1.9, 1.91, 1.92]}, "own_bonds_Å": {"C1–C5": 1.52, "C5–H6": 1.38, "C5–C7": 1.51, "C5–N11": 1.39, "N11–C12": 1.39, "C12–C14": 1.45, "C14–N16": 1.4, "N16–C17": 1.49, "C17–C19": 1.52, "C17–C23": 1.53, "H6–O27": 1.22}, "bader_charge_e": -1.21, "bader_charges_e": {"C1": 0.02, "C5": 0.3, "C7": 0.02, "N11": -1.02, "C12": 0.29, "C14": 0.27, "N16": -1.01, "C17": 0.32, "C19": 0.01, "C23": 0.02, "O27": -0.97}, "work_function_eV": {"clean": 5.34, "with_it": 4.14}, "d_band_centre_of_the_bonded_atoms_when_clean_eV": -1.46, "moment_of_the_cell_μB": {"clean": 64.57, "with_it": 63.55}, "largest_move_of_a_slab_atom_Å": 0.2, "wavenumbers_cm-1": "1418i 69 80 85 95 105 118 141 168 180 187 214 222 243 251 256 306 318 371 384 396 403 438 486 505 544 592 621 663 776 803 833 880 899 908 922 926 947 956 1006 1076 1084 1100 1125 1140 1153 1207 1213 1238 1270 1291 1325 1332 1341 1346 1358 1359 1374 1392 1415 1424 1426 1433 1439 1448 1452 2795 2875 2916 2925 2933 2934 2973 2991 2992 2998 3004 3009 3010 3013 3027", "structure_Å": "C1 0.00 0.00 4.21; H2 -0.42 0.87 4.76; H3 -0.82 -0.71 4.03; H4 0.72 -0.50 4.87; C5 0.72 0.45 2.95; H6 0.75 -0.71 2.21; C7 2.16 0.85 3.16; H8 2.76 0.00 3.53; H9 2.62 1.20 2.22; H10 2.22 1.67 3.90; N11 0.02 1.22 2.03; C12 -1.36 1.12 2.01; H13 -1.81 0.27 2.55; C14 -2.27 2.24 1.87; H15 -3.22 2.10 2.40; N16 -1.89 3.55 1.58; C17 -1.95 4.56 2.68; H18 -1.85 5.55 2.17; C19 -3.28 4.56 3.43; H20 -4.13 4.64 2.73; H21 -3.41 3.65 4.03; H22 -3.31 5.42 4.11; C23 -0.75 4.37 3.60; H24 -0.74 5.15 4.37; H25 -0.80 3.39 4.11; H26 0.19 4.41 3.03; O27 0.62 -1.46 1.25; Ni(s) 0.56 1.47 0.19; Ni(s) -1.99 1.31 0.09; Ni(s) -3.13 3.58 0.07; Ni(s) -0.67 3.64 0.09; Ni(s) 0.57 -2.96 0.07; Ni(s) -0.71 -0.78 0.05; Ni(s) 1.85 -0.74 -0.01"}}, "notes": ["Whatever has over nine atoms other than H is in a wider cell than the rest. Each energy is taken against its own cell's clean slab."], "run_times": ["a search for a fragment's poses with the learned potential PET-MAD (126 atoms): 1,159 s on 16 vCPUs (AMD EPYC).", "a search for a step's saddles with the learned potential PET-MAD (127 atoms): 4,871 s on 16 vCPUs (Intel Xeon).", "rev-vdW-DF2 search for a saddle and its ends in our DFT code, with the learned potential PET-MAD choosing the steps (127 atoms): 7,493 s on 16 vCPUs (Intel Xeon).", "rev-vdW-DF2 relaxation of a slab in our DFT code (100 atoms): 535 s on 16 vCPUs (Intel Xeon).", "rev-vdW-DF2 single point on a slab in our DFT code, with a search for lower electronic states, 3 runs (100 to 127 atoms): 323 to 577 s each on 16 vCPUs (AMD EPYC, Intel Xeon).", "r²SCAN+rVV10 single point on a slab in our DFT code, with a search for lower electronic states, 2 runs (100 to 127 atoms): 732 to 794 s each on 16 vCPUs (AMD EPYC, Intel Xeon).", "optB88-vdW single point on a slab in our DFT code, with a search for lower electronic states, 2 runs (100 to 127 atoms): 526 to 706 s each on 16 vCPUs (Intel Xeon).", "RPBE single point on a slab in our DFT code, with a search for lower electronic states, 2 runs (100 to 127 atoms): 389 to 449 s each on 16 vCPUs (Intel Xeon).", "searches for saddles and their ends with a learned potential, and not DFT (127 atoms): 16 s on one shared H100.", "rev-vdW-DF2 force constants of an adsorbate by finite differences in our DFT code, 5 runs (127 atoms): 1,834 to 3,235 s each on 16 vCPUs (AMD EPYC, Intel Xeon)."]}